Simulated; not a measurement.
{"formula": "InGaTe3", "space_group": "P2_1/c", "property": "relaxed structure and formation energy", "method": {"name": "r²SCAN+rVV10", "program": "dft"}, "notes": ["A learned potential took the relaxation's first steps, and DFT finished it. No distortion of lower symmetry was looked for, except any that an order of spins or orbitals brings, so the crystal may be unstable against one.", "The values with spin–orbit coupling rest on a further run, with no atom moved. All the others leave it out.", "The hull is built from a list of measured and predicted phases of these elements, in the same method. Most of those were relaxed by a learned potential and then loosely by DFT, which in a few left the potential's cell as it was.", "A label such as Te1 counts that element's sites, in the structure's order.", "The formation energy is relative to fcc In, α-Ga and trigonal Te.", "Our list of phases has no other structure of this formula, so none was compared.", "Without spin–orbit coupling, a narrow gap in r²SCAN+rVV10 of a compound of Sb, Te, Hg or Tl can be too wide as well as too narrow.", "With spin–orbit coupling a gap in r²SCAN+rVV10 is usually too narrow, so it needn't be nearer the real one than the gap without."], "caution": "Some of these results are doubtful; see the notes after them.", "values": {"formation_energy_eV_per_atom": -0.364, "energy_above_hull_meV_per_atom": 37, "cohesive_energy_eV_per_atom": 3.0, "band_gap_eV": 0.82, "gap_is_direct": false, "least_direct_gap_eV": 0.83, "density_g_per_cm3": 5.61, "volume_Å3_per_atom": 33.6, "magnetic_order": "none", "formation_energy_with_spin_orbit_eV_per_atom": -0.359, "band_gap_with_spin_orbit_eV": 0.64, "least_direct_gap_with_spin_orbit_eV": 0.64, "dimensions_of_bonding": 3, "is_polar": false, "nearest_neighbours_Å": {"Ga–Te": 2.6, "In–Te": 2.83}, "neighbours": {"In": "5 Te at 2.83 to 3.09 Å [InTe₅ trigonal bipyramid]", "Ga": "4 Te at 2.60 to 2.69 Å [GaTe₄ tetrahedron, angles 100 to 114°]", "Te1": "1 Ga at 2.62 Å and 2 In at 2.83 and 3.09 Å", "Te2": "1 Ga at 2.60 Å and 2 In at 2.83 and 3.07 Å", "Te3": "2 Ga at 2.64 and 2.69 Å and 1 In at 2.88 Å"}, "shortest_distances_of_other_pairs_Å": {"Ga–Ga": 3.44, "In–Ga": 3.81}, "lowest_mixture_of_other_formulas": [{"formula": "Ga2Te3", "space_group": "Cc", "share_of_atoms": 0.5, "formation_energy_eV_per_atom": -0.382, "structure_is_from": "the Materials Project"}, {"formula": "In2Te3", "space_group": "Cc", "share_of_atoms": 0.5, "formation_energy_eV_per_atom": -0.42, "structure_is_from": "our own calculations"}], "energy_above_that_mixture_meV_per_atom": 37}, "structure": {"cell": {"a": 7.442, "b": 8.092, "c": 13.359, "beta": 123.35}, "sites": [["In", "4e", 0.076, 0.246, 0.499], ["Ga", "4e", 0.2839, 0.536, 0.8562], ["Te", "4e", 0.0988, 0.0455, 0.6795], ["Te", "4e", 0.2782, 0.551, 0.6602], ["Te", "4e", 0.4425, 0.2477, 0.4792]], "relaxed_in": "r²SCAN+rVV10", "before_relaxation": {"source": "a calculated one from the Alexandria database", "space_group": "P2_1/c", "cell": {"a": 7.544, "b": 8.294, "c": 13.519, "beta": 123.09}, "sites": [["In", "4e", 0.0687, 0.2428, 0.4942], ["Ga", "4e", 0.286, 0.5386, 0.8567], ["Te", "4e", 0.0964, 0.0504, 0.6779], ["Te", "4e", 0.2761, 0.5488, 0.6587], ["Te", "4e", 0.437, 0.2446, 0.4765]]}}, "notes_on_the_results": {"notes": ["Through its 5 Te, In shares edges with 2 In and 1 Ga, and corners with 4 Ga. Through its 4 Te, Ga shares edges with 1 In and 1 Ga, and corners with 4 In.", "No moments survive from a start with parallel spins.", "The band gap is indirect, from a point near k = (0, 0.14, 0) to Γ. At their nearest, the two edges' k-points lie 0.11 Å⁻¹ apart. The least direct gap lies at Γ. Here k is in the reciprocal axes of the conventional cell.", "Its band edges weren't searched for again with spin–orbit coupling, so its gap with that may be too wide."], "on_the_method": {"known_error": "On compounds with a large volume per atom in our tests, it missed measured formation enthalpies by 0.06 eV per atom and volumes by 1.7% on average. Its competing phases and elements may have used any of our builds. Put on one zero, their energies agreed within 0.13 meV per atom in nine of ten, but about one magnetic run in fifty ended in another state."}}, "run_times": {"relaxation_and_ground_state": ["The learned potential PET-MAD, first guess at the structure, which DFT may not use (20 atoms): 17 s on 4 vCPUs (AMD EPYC).", "r²SCAN+rVV10 single point, 2 runs (20 atoms): 8 s (18 k-points, spin-polarised) and 13 s (60 k-points) on 16 vCPUs (AMD EPYC).", "r²SCAN+rVV10 single point (20 atoms, 24 k-points): 39 s on 4 vCPUs (Intel Xeon).", "r²SCAN+rVV10 relaxation (20 atoms, 36 k-points, 7 steps): 50 s on 16 vCPUs (Intel Xeon).", "r²SCAN+rVV10 single point with band energies, 2 runs (20 atoms, 36 k-points): 10 s (bands at 14 k-points) and 95 s (bands at 93 k-points) on 16 vCPUs.", "r²SCAN+rVV10+SOC single point with band energies (20 atoms, 24 k-points, bands at 14 k-points): 37 s on 16 vCPUs (AMD EPYC).", "Together these used 61 vCPU-minutes."]}}